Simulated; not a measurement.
{"film": "amorphous In–Zn oxide (In:Zn = 2:1)", "defect": "one added H", "method": "Plane-wave PAW DFT in VASP 6.6.1, with the potentials In_d, Ga_d_GW, Zn, O and H, at 450 eV, in a periodic amorphous cell of about 72 metal atoms, made self-consistent at the one k-point (¼, ¼, ¼). Each run begins with a rough one in PBEsol, which in a charged cell gives a BRMIX warning, as it starts from neutral atoms. Every run is a single point at a structure that r²SCAN relaxed in our DFT code, in a cell that a learned potential had quenched. A defect's structure is a minimum from a search about one site. It needn't be the lowest there, nor its charge the stable one. The cell has one defect for about 100 O, and a uniform background cancels any charge. Its O are matched to the perfect film's by the least movement, which also names any vacant site, and a distance from the defect is from the nearest of that site and its H. r²SCAN and LAK are meta-GGAs, and HSE06 is a screened hybrid. A shift is a core electron's binding energy, as XPS sees it, less its element's mean in the perfect cell. An initial-state shift has no hole, and is that of the depth of r²SCAN's 1s level, for the metals too. A shift with the hole comes from the cost in total energy of taking an electron from one atom's O 1s, In 3d, Ga 2p or Zn 2p shell and out of the cell, while the valence electrons relax, without spin, and the atoms and the other core electrons are held. That cost less the 1s level's depth is set against its mean over eight O, or two atoms of that metal, drawn at random from the perfect cell, and the difference is added to the initial-state shift. A defect's cell is aligned with the perfect one on the levels of the half of the atoms that lie furthest from the defect. The atoms described are any hydroxyl's O, the nearest metal to any H on metal and, where electrons are trapped, the nearby metal or pair of metals whose spheres gain most s electrons in r²SCAN. Beside an H, those must also match the metals that hold the electrons in our DFT code. If that leaves no O or no metal, the most changed one is added, which is that within 4 Å whose 1s level the defect moves most, up or down. In, Ga and Zn count as bonded to O within 2.65, 2.35 and 2.5 Å, and to H within 2.45, 2.2 and 2.25, and H to O within 1.3.", "film's_making": "The film is modelled by 8 cubic, periodic and stoichiometric cells of 168 atoms, with no surface and no hydrogen of their own. A learned potential cooled each from a melt, at 30 K/ps from 1,900 to 700 K, at no pressure. Most compositions were cooled more slowly, but those like this one then tend to crystallise. r²SCAN relaxed the cells to zero pressure, though a cube keeps a shear stress of about 1 GPa, and aged them: it put a vacancy (neutral, and +2) or a proton at each O, or a hydride beside each metal atom, relaxed, undid that and relaxed again, and kept any form that was over 0.04 eV lower with no O–O or metal–metal bond. A wider search can still find lower ones. A sputtered or ALD film isn't made so, and its structure may differ.", "known_errors": "An initial-state shift can have the wrong sign beside a defect: in our first 450 or so defects, r²SCAN's hole added 0.4 to 1.0 eV at a hydroxyl, and took 0.3 to 1.0 eV from a metal with trapped electrons, 0.2 ± 0.1 from a hydride's metal and 0.1 ± 0.2 from an O beside a vacancy. Beside a charged defect that was alone, with no free carriers, the shifts would be roughly 0.2 eV higher for each positive charge and lower for each negative one, which can be 100% of them, and that isn't added. The few drawn atoms leave the zero of the shifts with a hole unsure by about 0.04 eV, or 8% of a shift of 0.5 eV. In five defects' cells, a cutoff of 600 eV or four k-points moved r²SCAN's shifts by at most 0.01 eV, or 2% of their mean size. Between gases, such shifts were within about 5% of those of PySCF with all electrons, though each metal had only two or three gases. No larger cell was tried, and no second code has repeated a film.", "lab_check": "Against hydroxyls' measured O 1s shifts in eight crystalline hydroxides and oxyhydroxides, r²SCAN's were 14% (0.16 eV) off on average, mostly too small, which passes our bar of 25%. LAK's and HSE06's were 12% off. In amorphous InGaZnO₄, ZnGa₂O₄ and ZnAl₂O₄, seven separations of O 1s from a metal's line, less the same in that metal's own oxide, were 92% (0.23 eV) off in r²SCAN, which misses that bar, though the sources themselves scatter by 0.1 to 0.3 eV. The shifts of metal–metal bonds in GaSe and InSe had the right sign and were 33% too small, but are too few for a test. No shift at a vacancy or a hydride was checked.", "series": "XPS shifts: added H atoms in amorphous In–Zn oxide (In:Zn = 2:1)", "cell": {"name": "cell 2, site 128", "atoms_with_no_defect": "In48 Zn24 O96", "side_Å": 13.0, "film's_density_g/cm³": 6.48}, "charge": "+1", "hydrogen_is": "a hydroxyl", "atoms_within_4_Å_of_the_defect_or_described_below,_by_their_numbers_in_this_cell,_xyz_in_Å": "H 168: 0.00 0.00 0.00; O 127: -0.64 0.11 0.74; O 81: 0.78 -0.63 -1.49; Zn 57: -1.35 -1.78 0.61; In 4: 2.52 -0.31 -0.37; In 20: -1.95 1.71 -0.12; Zn 53: 0.37 0.42 2.58; O 108: 1.98 1.83 -0.42; O 163: 1.98 -0.74 1.75; In 41: 0.19 0.84 -2.78; O 147: -0.68 2.38 -1.70; O 128: -2.83 0.30 -1.42; O 152: -1.37 -2.67 -1.20; In 38: 0.67 -2.79 -1.79; O 88: -0.26 -3.02 1.67; O 121: 2.37 -2.57 -0.50; O 102: -0.99 3.21 1.19; O 124: -3.10 -1.55 1.35; O 113: 1.36 2.19 2.70; In 42: 0.50 3.72 -0.55; In 21: 1.88 -2.93 1.62; O 133: -1.63 0.79 3.40; In 22: -2.41 -1.39 -2.68", "atoms": [{"line": "O 1s of atom 127", "is": "a hydroxyl's O", "neighbours_(and_how_many_O_each_metal_has)": "Zn at 2.02 Å (4 O), Zn at 2.13 Å (5 O), In at 2.24 Å (6 O); H at 0.982 Å", "from_the_defect_Å": 0.98, "in_the_perfect_film": "Zn at 1.96 Å (4 O), Zn at 2.01 Å (5 O), In at 2.09 Å (5 O), In at 2.52 Å (6 O)", "moved_from_there_Å": 0.36, "initial-state_shift_in_r²SCAN_eV": 0.88, "of_which_the_change_from_the_perfect_film_eV": 0.97, "shift_with_the_hole_eV": {"r²SCAN": 1.66, "LAK": 1.81, "HSE06": 1.66}}, {"line": "In 3d of atom 20", "is": "the most changed metal within 4 Å", "neighbours": "O at 2.07, 2.11, 2.13, 2.21, 2.24 and 2.35 Å; nearest metal Zn at 3.06 Å", "from_the_defect_Å": 2.6, "in_the_perfect_film": "O at 2.09, 2.09, 2.13, 2.14 and 2.24 Å; nearest metal Zn at 3.20 Å", "moved_from_there_Å": 0.47, "initial-state_shift_in_r²SCAN_eV": -0.3, "of_which_the_change_from_the_perfect_film_eV": -0.19, "shift_with_the_hole_eV": {"r²SCAN": -0.22, "LAK": -0.23, "HSE06": -0.24}}], "other_atoms_within_4_Å": {"columns": "the atom (and its neighbours), its distance from the defect in Å, its initial-state shift in r²SCAN, and the change in that from the perfect film, in eV", "rows": ["O 81 (In3) 1.80 0.35 0.49", "Zn 57 (4 O) 2.32 0.15 0.13", "In 4 (6 O) 2.57 0.38 0.19", "Zn 53 (5 O) 2.64 -0.04 0.15", "O 108 (In4) 2.73 0.31 -0.07", "O 163 (In2Zn2) 2.74 0.01 0.06", "In 41 (4 O) 2.91 0.44 0.06", "O 147 (In3Zn) 3.00 0.46 -0.14", "O 128 (In3) 3.18 -0.28 0.03", "O 152 (In3Zn) 3.23 0.75 0.04", "In 38 (5 O) 3.39 0.15 0.12", "O 88 (In3Zn) 3.46 0.33 0.05", "O 121 (In3Zn) 3.53 0.46 0.15", "O 102 (In5) 3.56 -0.13 -0.09", "O 124 (InZn3) 3.72 0.20 -0.03", "O 113 (In2Zn2) 3.73 -0.18 -0.06", "In 42 (6 O) 3.79 0.13 -0.05", "In 21 (6 O) 3.84 0.16 0.15", "O 133 (InZn3) 3.85 -0.05 -0.04", "In 22 (6 O) 3.86 0.12 0.01"]}, "initial-state_shifts_in_r²SCAN_of_the_cell's_95_O_other_than_a_hydroxyl's": {"mean_change_from_the_perfect_film_of_the_12_within_4_Å_eV": 0.03, "greatest_eV": {"here": 0.77, "at_the_same_sites_in_the_perfect_film": 0.72}, "number_over_+0.8_eV": {"here": 0, "at_the_same_sites_in_the_perfect_film": 0}}, "rough_addition_to_the_shifts_beside_the_defect_if_it_were_alone,_with_no_background_or_free_carriers,_as_a_point_charge_in_the_film's_calculated_static_permittivity_eV": 0.18, "mean_seconds_for_one_hole_on_16_vCPUs,_with_the_last_two_starting_from_r²SCAN's_orbitals": {"the start in PBEsol": 197, "r²SCAN": 388, "LAK": 440, "HSE06": 2004}, "run_times": ["r²SCAN ground state, with core levels and field gradients, in VASP, 2 runs (168 to 169 atoms): 731 to 1,026 s each on 16 vCPUs (AMD EPYC).", "single points with a core hole in r²SCAN, then LAK, then HSE06, in VASP, 2 runs (169 atoms): 2,547 to 3,516 s each on 16 vCPUs (AMD EPYC, Intel Xeon).", "LAK ground state, with core levels and field gradients, in VASP (169 atoms): 475 s on 16 vCPUs (AMD EPYC).", "HSE06 ground state, with core levels and field gradients, in VASP (169 atoms): 1,970 s on 16 vCPUs (AMD EPYC)."]}